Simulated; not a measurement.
{"formula": "AlOCl", "space_group": "Pmmn", "property": "relaxed structure and ground state", "method": {"name": "BEEF-vdW", "program": "VASP 6.6.1", "in_general": "The crystal is relaxed with density functional theory in VASP, a plane-wave PAW code, using BEEF-vdW, a nonlocal van der Waals functional that was trained on molecules, solids and surfaces, with spin. DFT starts from a learned potential's guess (PET-MAD or PET-OMat) where that lies near the starting structure, and from the starting structure too where the guess goes far. A few collinear magnetic orders are tried wherever a moment survives, and the relaxation keeps the starting symmetry unless such an order lowers it. All this is at 0 K, for perfectly ordered crystals, without zero-point energy, spin–orbit coupling or a Hubbard U. VASP gives the energies, forces and stresses, and our own optimiser moves the atoms and the cell, with the stress corrected for the finite cutoff."}, "structure": {"origin_choice": 2, "cell": {"a": 3.184, "b": 3.655, "c": 8.185}, "sites": [["Al", "2a", 0.25, 0.25, 0.1022], ["O", "2b", 0.25, 0.75, 0.0472], ["Cl", "2b", 0.25, 0.75, 0.6919]], "relaxed_in": "BEEF-vdW", "starting_structure": "a calculated one from the Materials Project", "before_relaxation": {"space_group": "Pmmn", "origin_choice": 2, "cell": {"a": 3.141, "b": 3.619, "c": 7.926}, "sites": [["Al", "2a", 0.25, 0.25, 0.1036], ["O", "2b", 0.25, 0.75, 0.0486], ["Cl", "2b", 0.25, 0.75, 0.6856]]}}, "values": {"volume_Å3_per_atom": 15.87, "density_g_per_cm3": 2.73, "formation_energy_eV_per_atom": -2.414, "band_gap_eV": 5.75, "least_direct_gap_eV": 6.04, "magnetic_order": "none"}, "notes_on_the_results": {"notes": ["Relaxed AlOCl: space group Pmmn, 6 atoms in the primitive cell, 15.87 Å³ per atom, 2.73 g/cm³", "Neighbours: Al has 4 O (2 at 1.88 and 2 at 2.01 Å) and 2 Cl at 2.32 Å [AlO₄Cl₂ octahedron, angles 82 to 105°]. O has 4 Al (2 at 1.88 and 2 at 2.01 Å). Cl has 2 Al at 2.32 Å (87° apart). The shortest Al–Al distance is 2.94 Å.", "The strongest bonds, judged by their lengths, form layers, and the shortest contact between those is Cl–Cl at 3.97 Å.", "Formation energy: −2.414 eV per atom, from fcc Al (space group Fm-3m), O₂ molecules and Cl₂ molecules.", "Magnetism: no moments survive from a start with parallel spins.", "Band gap (BEEF-vdW): 5.75 eV, indirect, from a point near k = (0.44, 0, 0.45) to Γ. The least direct gap is 6.04 eV, at Γ. Here k is in the reciprocal axes of the conventional cell."]}, "run_times": {"this_calculation": ["VASP, BEEF-vdW single point (6 atoms, 60 k-points, spin-polarised, light settings): 18 s on 16 vCPUs (Intel Xeon).", "The learned potential PET-OMat, finite-difference Hessian to precondition DFT's relaxation, 2 runs (6 atoms): 15 to 17 s each on 4 vCPUs (AMD EPYC).", "VASP, BEEF-vdW relaxation, 2 runs (6 atoms): 52 s (60 k-points, 4 steps) and 62 s (210 k-points, 3 steps) on 16 vCPUs.", "VASP, BEEF-vdW single point with band energies (6 atoms, 100 k-points, bands at 170 k-points): 33 s on 16 vCPUs (Intel Xeon).", "Together these used 46 vCPU-minutes."]}}